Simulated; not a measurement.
{"formula": "Mn3Pd2Pt3", "space_group": "Cmmm", "property": "orbital make-up of the electronic states", "method": {"name": "r²SCAN, with Löwdin's projections of the states", "program": "our DFT code", "known_error": "In our tests on 61 crystals, our DFT code and VASP agreed within 0.05 eV on a centre and 1 point on a share nine times in ten, but another choice of orbitals often changes a share by 10 to 60% of itself, and typically moves a centre by 0.1 eV, or by 0.3 for an early metal's d and 0.7 for a metal's p."}, "notes": ["Our DFT code projects the states on free atoms' orbitals, made orthogonal by Löwdin's method, and our own script averages over energy, so counts and shares are approximate.", "A shell's centre is the mean energy of the middle 80% of its filled states, over all its element's atoms, and its marks are the means around their 10% and 90% points. Its count includes its share of the bonds, so a formally empty shell has one too.", "Energies are from the Fermi level, and states are counted down to −12 eV. A shell may have gaps between its marks, so its centre is a mean and needn't be a level. Weight in a distant band can pull a mark far out, and the centre too.", "Densities of states are of both spins, and are converged to about 5%, except beside narrow peaks and in dips. Those at the Fermi level are averaged over about 0.1 eV, so beside a steep edge they take in its tail.", "The rest of the states lies in shells that aren't named, such as most elements' outer s, or in no orbital, as between the atoms. Most metals' empty p shells aren't projected on, so their neighbours' counts and shares take in part of that weight.", "These states are calculated without spin–orbit coupling, which would split Pt 5d.", "The remaining notes are on the crystal's structure and ground state.", "r²SCAN can give a metal moments that are too large, or that the real one lacks, and can choose the wrong order.", "r²SCAN's large moments on Mn made several metals' volumes over 5% too large in our tests."], "structure": {"cell": {"a": 7.579, "b": 7.897, "c": 3.969}, "sites": [["Mn", "2a", 0, 0, 0], ["Mn", "4j", 0, 0.2642, 0.5], ["Pd", "4h", 0.2343, 0, 0.5], ["Pt", "2b", 0.5, 0, 0], ["Pt", "4e", 0.25, 0.25, 0]], "relaxed_in": "r²SCAN", "starting_structure": "a calculated one from the Open Quantum Materials Database"}, "values": {"filled_shells": {"Mn 3d": {"electrons_per_atom": 5.4, "centre_eV": -3.08, "lower_mark_eV": -5.0, "upper_mark_eV": -1.1}, "Pd 4d": {"electrons_per_atom": 9.3, "centre_eV": -3.02, "lower_mark_eV": -5.1, "upper_mark_eV": -1.0}, "Pt 5d": {"electrons_per_atom": 9.1, "centre_eV": -3.15, "lower_mark_eV": -5.3, "upper_mark_eV": -0.8}}, "states_at_the_fermi_level_per_eV_per_atom": 0.46, "mean_states_per_eV_per_atom_in_ranges_from_the_fermi_level": {"−1.5 to 0 eV": 1.02, "−0.3 to 0 eV": 0.63, "0 to 0.3 eV": 0.3, "0 to 1.5 eV": 0.25}, "shares_at_the_fermi_level_percent": {"Pt 5d": 43, "Pd 4d": 21, "Mn 3d": 14, "the rest": 21}, "states_at_the_fermi_level_per_eV_per_atom_of_its_element": {"Mn 3d": 0.17, "Pd 4d": 0.4, "Pt 5d": 0.53}}, "ground_state": {"method": "r²SCAN", "program": "our DFT code", "energy_above_hull_meV_per_atom": 14, "magnetic_order": "ferrimagnetic"}, "notes_on_the_results": {"notes": ["Within 1.5 eV of the Fermi level the density of states, per eV and atom and averaged over about 0.1 eV, is highest (1.35) at −0.70 eV. Within 1.5 eV of the Fermi level it is lowest (0.18) at +0.85 eV."]}, "run_times": {"this_property": ["Our DFT code, r²SCAN single point with density of states (8 atoms, 441 k-points, 2,448-point k-mesh for the density of states, spin-polarised): 63 s on 16 vCPUs (AMD EPYC)."]}}